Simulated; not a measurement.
{"formula": "Cs2SrPuO4", "space_group": "P2/m", "property": "effective masses", "method": {"name": "r²SCAN without spin–orbit coupling or phonons, as the bare bands' conductivity masses, averaged over each edge's carriers at 300 K", "program": "The DFT code and BoltzTraP2 26.3.1"}, "notes": ["A carrier's mass is the harmonic mean over directions.", "The distance to the next band is the least at one k-point, among the states within 0.1 eV of the edge.", "The moments are held in their order, which a real crystal may have lost at 300 K. Another order, even of nearly the same energy, can halve or double a heavy mass.", "Values are capped at 50 mₑ. A heavier mass is only rough, and the interpolation's noise can make it far too light.", "In reality an actinide's 5f bands are much changed by spin–orbit coupling and by correlation, which are left out, so the figures for any edge that is made of them are only a rough guide.", "The remaining notes are on the crystal's structure and ground state.", "A partly filled 5f shell has several states in r²SCAN, and a calculation can end in one that is up to 0.1 eV per atom above the lowest, with another gap and another ranking of the magnetic orders.", "r²SCAN puts the filled 5f levels of plutonium too high and the empty ones too low, so the real gap may be much wider than r²SCAN's, as it was by 1.5 to 2 eV in our tests of three dioxides.", "With spin–orbit coupling a gap in r²SCAN is usually too narrow, so it needn't be nearer the real one than the gap without.", "r²SCAN can choose the wrong magnetic order, or give one to a crystal that really has none."], "caution": "Some of these results are doubtful; see the notes after them.", "structure": {"cell": {"a": 6.371, "b": 3.675, "c": 7.185, "beta": 107.88}, "sites": [["Cs", "1a", 0, 0, 0], ["Cs", "1e", 0.5, 0.5, 0], ["Sr", "1f", 0, 0.5, 0.5], ["Pu", "1g", 0.5, 0, 0.5], ["O", "2m", 0.2652, 0, 0.6652], ["O", "2n", 0.2991, 0.5, 0.3289]], "relaxed_in": "r²SCAN", "starting_structure": "a calculated one from the Alexandria database"}, "values": {"electron_mass_mₑ": 3.4, "electron_masses_by_direction_mₑ": {"at 9° from [10−1]": 1.8, "at 2° from [101]": 6.1, "along b": 6.4}, "electron_density_of_states_mass_mₑ": 6.2, "effective_density_of_conduction_states_at_300_K_per_cm3": 3.9e+20, "distance_to_the_next_conduction_band_of_its_spin_eV": 0.04, "hole_mass_mₑ": 15, "hole_masses_by_direction_mₑ": {"at 6° from [10−1]": 6.1, "along [101]": "over 50", "along b": "over 50"}, "hole_density_of_states_mass_mₑ": 12, "effective_density_of_valence_states_at_300_K_per_cm3": 9.8e+20, "distance_to_the_next_valence_band_of_its_spin_eV": 0.13}, "ground_state": {"method": "r²SCAN", "program": "dft", "energy_above_hull_meV_per_atom": 0, "magnetic_order": "antiferromagnetic"}, "notes_on_the_results": {"notes": ["Holes: 6.10 mₑ at 6° from [10−1], 52 along [101] and 70 along b, with a harmonic mean of 15.2. Their density-of-states mass, with all bands and valleys, is 11.5 mₑ. At the edge's own wavevector, the next band of its spin lies 0.20 eV lower. Among the states within 0.1 eV of the edge, that vertical distance falls to about 0.13 eV.", "HSE06 puts a band edge in another valley, so the masses may differ from these.", "The gap of these bands, 1.37 eV, is well under HSE06's, 3.06, so their edges may be other states than the real ones, or have other shapes.", "The magnetic cell is twice as large as the crystal's primitive cell. That folds the bands, so the next band can be the same one, brought from another wavevector.", "The remaining notes are on the crystal's structure and ground state.", "The ground state's moments on plutonium are the spins alone, without the orbital moments that spin–orbit coupling brings. The real moments on plutonium, and their order, may be quite different, or they may vanish."], "on_the_method": {"known_error": "We have no test on magnets or on bands as narrow as its electrons' and holes', whose masses depend strongly on the functional, and whose real carriers often hop as small polarons."}}, "run_times": {"this_property": ["r²SCAN single point with band energies, 5 runs (16 atoms, 120 k-points, spin-polarised): from 46 s (bands at 55 k-points) to 1.7 min (bands at 290 k-points) on 16 vCPUs, summing to 6.5 min.", "BoltzTraP2, band interpolation and Boltzmann transport (16 atoms, 18 bands, 563 irreducible k-points): 10 s on 4 vCPUs (AMD EPYC).", "Together these used 1.7 vCPU-hours."]}}